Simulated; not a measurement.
{"formula": "LaAu4Ga2Al", "space_group": "R-3m", "property": "electric field gradients and quadrupole couplings", "method": {"name": "r²SCAN", "program": "dft", "known_error": "These runs use's own PAW data, which differ from the ground state's."}, "notes": ["The gradients are for atoms at rest. Vzz is the tensor's principal value of largest size. A coupling is the size of eQVzz/h, for the isotope's tabulated quadrupole moment Q (Stone, IAEA, INDC(NDS)-0833, 2021). A site's number counts its element's sites in the structure's order.", "Spin–orbit coupling is left out, which can move the gradients at and beside Au. In our tests it moved some heavy elements' by next to nothing, and Bi's in Bi₂Se₃ by over half."], "caution": "Some of these results are doubtful; see the notes after them.", "values": {"sites": {"La": {"Vzz_1e21_V_per_m2": null}, "Au1": {"Vzz_1e21_V_per_m2": 2.12, "asymmetry": 0.0, "Vzz_axis": "along c", "isotope": "197Au", "quadrupole_coupling_size_MHz": 28.0, "highest_NQR_line_MHz": 14.0}, "Au2": {"Vzz_1e21_V_per_m2": 11.7, "asymmetry": 0.0, "Vzz_axis": "along c (towards a neighbouring Al)", "isotope": "197Au", "quadrupole_coupling_size_MHz": 155, "highest_NQR_line_MHz": 77.7}, "Ga": {"Vzz_1e21_V_per_m2": 6.8, "asymmetry": 0.0, "isotope": "69Ga", "quadrupole_coupling_size_MHz": 28.1, "highest_NQR_line_MHz": 14.1}, "Al": {"Vzz_1e21_V_per_m2": 0.45, "asymmetry": 0.0, "isotope": "27Al", "quadrupole_coupling_size_MHz": 1.61, "highest_NQR_line_MHz": 0.484}}}, "structure": {"cell": {"a": 4.473, "c": 27.15}, "sites": [["La", "3a", 0, 0, 0], ["Au", "6c", 0, 0, 0.1401], ["Au", "6c", 0, 0, 0.4034], ["Ga", "6c", 0, 0, 0.2516], ["Al", "3b", 0, 0, 0.5]], "relaxed_in": "r²SCAN", "starting_structure": "a calculated one from the Alexandria database"}, "ground_state": {"method": "r²SCAN", "program": "dft", "energy_above_hull_meV_per_atom": 84, "magnetic_order": "none"}, "notes_on_the_results": {"notes": ["In 10²¹ V/m², Vzz comes out as +0.01 (asymmetry 0.00) at La. That isn't given as a value, since it changes much with the k-points.", "At Au1, a coarser mesh of k-points changes the gradient by 14%.", "By Löwdin's projections in the DFT code, Au1's d orbitals hold 9.63 electrons, and dxy + dx²−y² − (dxz + dyz)/2 − dz² is −0.04, with z along the axis of Vzz; Au2's d orbitals hold 9.57 electrons, and dxy + dx²−y² − (dxz + dyz)/2 − dz² is 0.00, with z along the axis of Vzz. These counts move charge from anions to cations, so they compare only between sites with like neighbours, and to about 0.03 electron. A positive imbalance makes Vzz more positive, but uneven p orbitals, which aren't counted, often outweigh it.", "The gradient at Au1 and Au2 is less sure than the known error says. Those of linear gold(I) were 11 to 38% too small, and those of square-planar gold(III) up to 1.9 mm/s off, most of all where the measured one is near zero.", "At Ga and Al, a coarser mesh of k-points may change the gradient by up to a quarter, or by 0.04 × 10²¹ V/m² where it is small."]}, "run_times": {"this_property": ["r²SCAN single point with electric field gradients (8 atoms, 2,700 k-points): 2.2 min on 4 vCPUs (Intel Xeon).", "r²SCAN single point with electric field gradients on a coarser k-mesh as a check (8 atoms, 1,372 k-points): 2.0 min on 4 vCPUs (Intel Xeon).", "r²SCAN single point (8 atoms, 722 k-points): 24 s on 4 vCPUs (AMD EPYC).", "Together these used 18 vCPU-minutes."]}}